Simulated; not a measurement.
{"formula": "SrMgInGe2", "space_group": "I-4m2", "property": "plasma frequency and Fermi velocity", "method": {"name": "r²SCAN", "program": "The DFT code and BoltzTraP2 26.3.1", "known_error": "In our tests on 28 metals, its plasma frequencies missed the measured ones by 13% in the median and were mostly too high, most of all in the magnets Fe and FeSn, at 1.7 and 2.6 times the measured."}, "notes": ["BoltzTraP2 interpolated the bands from 380 irreducible k-points. The sums over the Fermi surface are at 300 K, without spin–orbit coupling. The plasma frequency is Drude's, unscreened. All electrons are taken to have one mean free path λ, which isn't calculated. Correlations that make electrons heavier are left out."], "structure": {"cell": {"a": 4.435, "c": 12.303}, "sites": [["Sr", "2a", 0, 0, 0], ["Mg", "2c", 0, 0.5, 0.25], ["In", "2d", 0, 0.5, 0.75], ["Ge", "4e", 0, 0, 0.3909]], "relaxed_in": "r²SCAN", "starting_structure": "a calculated one from the Alexandria database"}, "values": {"plasma_frequency_eV": 4.53, "rms_fermi_velocity_1e5_m_per_s": 7.96, "resistivity_times_mean_free_path_1e-16_ohm_m2": 20.5, "lowest_plasma_frequency_eV": 3.05, "highest_plasma_frequency_eV": 6.56, "resistivity_times_mean_free_path_along_best_axis_1e-16_ohm_m2": 10.2, "resistivity_times_mean_free_path_along_worst_axis_1e-16_ohm_m2": 41.0}, "ground_state": {"method": "r²SCAN", "program": "dft", "energy_above_hull_meV_per_atom": 31, "magnetic_order": "none"}, "notes_on_the_results": {"notes": ["The plasma frequency is 3.05 eV in the ab plane and 6.56 along c, with a root mean square of 4.53. On their own k-mesh, these sums have 0.30 states per eV and atom at the Fermi level.", "The resistivity times λ is 41.0 × 10⁻¹⁶ Ω m² in the ab plane and 10.2 along c, with a harmonic mean of 20.5."]}, "run_times": {"this_property": ["r²SCAN single point with band energies, 4 runs (5 atoms, 400 k-points): from 13 s (bands at 87 k-points) to 29 s (bands at 320 k-points) on 4 vCPUs (AMD EPYC), summing to 90 s.", "r²SCAN single point with band energies (5 atoms, 400 k-points, bands at 380 k-points): 10 s on 16 vCPUs (AMD EPYC).", "BoltzTraP2, band interpolation and Boltzmann transport, 3 runs (5 atoms, 5 bands): from 8 s (161 irreducible k-points) to 12 s (87 irreducible k-points) on 4 vCPUs (AMD EPYC), summing to 31 s.", "Together these used 11 vCPU-minutes."]}}